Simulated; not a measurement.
{"formula": "HfCuAl2", "space_group": "Cmcm", "property": "electric field gradients and quadrupole couplings", "method": {"name": "r²SCAN", "program": "dft", "known_error": "In our tests on 74 crystals, 83 quadrupole couplings of various elements lay typically 10% from the measured ones, and within 25% four times in five, though small ones can be far off."}, "notes": ["The gradients are for atoms at rest. Vzz is the tensor's principal value of largest size. A coupling is the size of eQVzz/h, for the isotope's tabulated quadrupole moment Q (Stone, IAEA, INDC(NDS)-0833, 2021).", "Spin–orbit coupling is left out, which can move the gradients at and beside Hf. In our tests it moved some heavy elements' by next to nothing, and Bi's in Bi₂Se₃ by over half."], "caution": "Some of these results are doubtful; see the notes after them.", "values": {"sites": {"Hf": {"Vzz_1e21_V_per_m2": -6.38, "asymmetry": 0.91, "isotope": "177Hf", "quadrupole_coupling_size_MHz": 520, "highest_NQR_line_MHz": 102}, "Cu": {"Vzz_1e21_V_per_m2": 3.88, "asymmetry": 0.81, "Vzz_axis": "along c", "isotope": "63Cu", "quadrupole_coupling_size_MHz": 20.7, "highest_NQR_line_MHz": 11.4}, "Al": {"Vzz_1e21_V_per_m2": 1.2, "asymmetry": 0.4, "isotope": "27Al", "quadrupole_coupling_size_MHz": 4.26, "highest_NQR_line_MHz": 1.24}}}, "structure": {"cell": {"a": 3.957, "b": 9.702, "c": 6.615}, "sites": [["Hf", "4c", 0, 0.0689, 0.25], ["Cu", "4c", 0, 0.779, 0.25], ["Al", "8f", 0, 0.3685, 0.0557]], "relaxed_in": "r²SCAN", "starting_structure": "a calculated one from the Alexandria database"}, "ground_state": {"method": "r²SCAN", "program": "dft", "energy_above_hull_meV_per_atom": 71, "magnetic_order": "none"}, "notes_on_the_results": {"notes": ["By Löwdin's projections, Cu's d orbitals hold 9.66 electrons, and dxy + dx²−y² − (dxz + dyz)/2 − dz² is −0.01, with z along the axis of Vzz. These counts move charge from anions to cations, so they compare only between sites with like neighbours, and to about 0.03 electron. A positive imbalance makes Vzz more positive, but uneven p orbitals, which aren't counted, often outweigh it.", "At Hf and Al, a coarser mesh of k-points may change the gradient by up to a quarter, or by 0.04 × 10²¹ V/m² where it is small.", "Where the asymmetry is near 1, Vzz's sign and axis say little."]}, "run_times": {"this_property": ["r²SCAN single point with electric field gradients, 2 runs (8 atoms): 18 s (1,470 k-points) and 52 s (3,240 k-points) on 16 vCPUs (Intel Xeon).", "r²SCAN single point (8 atoms, 750 k-points): 53 s on 4 vCPUs (Intel Xeon).", "Together these used 22 vCPU-minutes."]}}